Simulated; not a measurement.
{"formula": "Ta4NbMn5", "space_group": "P4/mmm", "property": "electric field gradients and quadrupole couplings", "method": {"name": "r²SCAN", "program": "dft", "known_error": "In our tests on 74 crystals, 83 quadrupole couplings of various elements lay typically 10% from the measured ones, and within 25% four times in five, though small ones can be far off."}, "notes": ["The gradients are for atoms at rest. Vzz is the tensor's principal value of largest size. A coupling is the size of eQVzz/h, for the isotope's tabulated quadrupole moment Q (Stone, IAEA, INDC(NDS)-0833, 2021). A site's number counts its element's sites in the structure's order.", "Spin–orbit coupling is left out, which can move the gradients at and beside Ta. In our tests it moved some heavy elements' by next to nothing, and Bi's in Bi₂Se₃ by over half."], "caution": "Some of these results are doubtful; see the notes after them.", "structure": {"cell": {"a": 3.046, "c": 15.233}, "sites": [["Ta", "2g", 0, 0, 0.2002], ["Ta", "2g", 0, 0, 0.4001], ["Nb", "1a", 0, 0, 0], ["Mn", "1d", 0.5, 0.5, 0.5], ["Mn", "2h", 0.5, 0.5, 0.1003], ["Mn", "2h", 0.5, 0.5, 0.3002]], "relaxed_in": "r²SCAN", "starting_structure": "a calculated one from the Open Quantum Materials Database"}, "values": {"sites": {"Ta1": {"Vzz_1e21_V_per_m2": null}, "Ta2": {"Vzz_1e21_V_per_m2": null}, "Nb": {"Vzz_1e21_V_per_m2": -0.28, "asymmetry": 0.0, "Vzz_axis": "along c", "isotope": "93Nb", "quadrupole_coupling_size_MHz": 2.18, "highest_NQR_line_MHz": 0.363}, "Mn1": {"Vzz_1e21_V_per_m2": 0.07, "asymmetry": 0.0, "isotope": "55Mn", "quadrupole_coupling_size_MHz": 0.54, "highest_NQR_line_MHz": 0.162}, "Mn2": {"Vzz_1e21_V_per_m2": 0.05, "asymmetry": 0.0, "isotope": "55Mn", "quadrupole_coupling_size_MHz": 0.393, "highest_NQR_line_MHz": 0.118}, "Mn3": {"Vzz_1e21_V_per_m2": 0.02}}}, "ground_state": {"method": "r²SCAN", "program": "dft", "energy_above_hull_meV_per_atom": 10, "magnetic_order": "none"}, "notes_on_the_results": {"notes": ["In 10²¹ V/m², Vzz comes out as +0.07 (asymmetry 0.00) at Ta1 and −0.16 (asymmetry 0.00) at Ta2. That isn't given as a value, since it changes much with the k-points.", "At Nb, a coarser mesh of k-points changes the gradient by 14%.", "By Löwdin's projections, Nb's d orbitals hold 4.36 electrons, and dxy + dx²−y² − (dxz + dyz)/2 − dz² is +0.01, with z along the axis of Vzz. These counts move charge from anions to cations, so they compare only between sites with like neighbours, and to about 0.03 electron. A positive imbalance makes Vzz more positive, but uneven p orbitals, which aren't counted, often outweigh it.", "At Mn1, Mn2 and Mn3, a coarser mesh of k-points may change the gradient by up to a quarter, or by 0.04 × 10²¹ V/m² where it is small.", "At Mn3 the asymmetry comes out as 0.00, and 55Mn's coupling and highest NQR line as 0.187 and 0.056 MHz. Only Vzz is given as a value, and it shows only that the gradient is near zero, since in a metal so small a one may be mostly the k-mesh's noise."]}, "run_times": {"this_property": ["r²SCAN single point with electric field gradients (10 atoms, 2,888 k-points): 17 s on 16 vCPUs (AMD EPYC).", "r²SCAN single point with electric field gradients (10 atoms, 1,350 k-points): 36 s on 4 vCPUs (AMD EPYC).", "r²SCAN single point (10 atoms, 676 k-points): 27 s on 4 vCPUs (AMD EPYC).", "Together these used 8.7 vCPU-minutes."]}}